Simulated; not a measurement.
{"formula": "CuAuAl2S4", "space_group": "I-42m", "property": "Bader charges", "method": {"name": "r²SCAN, with Bader's analysis of the density", "program": "our DFT code", "known_error": "In our tests on over 100 crystals, our DFT code's and VASP's mean charges of an element differed by 0.01 e in the median, and by about 0.3 e at most, in perchlorates, where our DFT code's match a calculation with all the electrons."}, "notes": ["A Bader charge is not an oxidation state: in a salt it's usually smaller, and in an alloy it also counts how the atoms share the space.", "Our own script averages the atoms' charges, and gives any maximum of the density on a bond between two like atoms of a non-metal or metalloid to those atoms.", "The values leave out spin–orbit coupling.", "The remaining notes are on the crystal's structure and ground state.", "r²SCAN puts Cu's and Ag's filled d levels too high, so such a compound's gap is typically 0.6 to 1.1 eV too narrow, and can close."], "structure": {"cell": {"a": 5.324, "c": 11.023}, "sites": [["Cu", "2a", 0, 0, 0], ["Au", "2b", 0, 0, 0.5], ["Al", "4d", 0, 0.5, 0.25], ["S", "8i", 0.234, 0.234, 0.1338]], "relaxed_in": "r²SCAN", "starting_structure": "a calculated one from the Alexandria database"}, "values": {"mean_charges_e": {"Cu": 0.54, "Au": 0.16, "Al": 2.33, "S": -1.34}, "mean_basin_volumes_Å3": {"Cu": 13.7, "Au": 24.1, "Al": 5.4, "S": 26.9}}, "ground_state": {"method": "r²SCAN", "program": "our DFT code", "energy_above_hull_meV_per_atom": 99, "magnetic_order": "none"}, "run_times": {"this_property": ["Our DFT code, r²SCAN single point with Bader charges (8 atoms, 245 k-points): 11 s on 4 vCPUs (AMD EPYC)."]}}